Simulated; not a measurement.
{"what": "The passage of one Y atom through monolayer 1T-PtS₂ with no defect.", "series": ["Metals through monolayer 1T-PtS₂ with no defect (the metal changes)", "Y through openings in monolayer 1T-PtS₂ (the opening changes)", "Y through sheets with no defect (the sheet changes)"], "method": "Plane-wave PAW DFT in our DFT code, with a smooth cutoff about 570 eV, Gaussian smearing of 0.01 eV, a dipole correction and a search for lower electronic states at each minimum and top. Structures, and every value that names no other method, are from r²SCAN+rVV10 on Γ alone, at its own lattice constant. The values of HSE06+rVV10, rev-vdW-DF2, RPBE are single points at those structures, and not their own minima or saddles. HSE06's rVV10 has our DFT code's own fitted damping. RPBE has no dispersion. Each value under energies includes the change that r²SCAN+rVV10 gave on a Γ-centred 3×3 k-mesh. The periodic cell is neutral, with one guest, and the sheet free-standing, with no substrate, metal film or field. Energies are static, with no zero-point or thermal terms, and with collinear spin and no spin–orbit coupling.", "search": "The learned potential PET-MAD-S 1.6 proposed the structures: it dropped the atom on up to ten spots of each face (or of one, where they're alike) and put it at 16 random places in the sheet, all within 2.4 Å of the cell's middle, and relaxed 5 ways through, of which 2 had their minima relaxed in DFT. The minima and tops given here were then relaxed in r²SCAN+rVV10, with every atom free and the cell fixed, the tops by a climbing elastic band. The atom was also dropped on any of the usual sites that those lacked in r²SCAN+rVV10 itself. The path is the lowest over all those hops, which may be joined through copies by symmetry. Hops that looked far lower than the highest weren't climbed. No search was made for a path on which one of the sheet's atoms goes on in the guest's place, so a lower route may exist.", "lab_check": "The barriers are unchecked, as we found no measured one for a metal's passage through a known opening. Against related measurements, mostly on supported sheets or bulk crystals, r²SCAN+rVV10 missed two of our marks. Taking a top under the free atom's energy plus 0.3 eV as passable, it gave 4 of 5 reported outcomes (3 of them inferred with DFT's help), but not the only one that was blocked, Au at bilayer silica. For K on graphene it gave a binding 46% (0.46 eV) stronger, and a height just over 7% lower, than those on graphite, against marks of 25% and 7%. It met our marks on 6 bond lengths in graphene's holes (1.2% off on average; 4 are EXAFS fits of N-doped carbon powders) and on adatoms' sites and magnetism (5 of 6 right, but not Co's site).", "known_errors": "The search can miss a lower path or minimum. A second one, with other random starts and twice the effort, moved 5 of 58 random cases' barriers by over 0.1 eV: one down by 0.4 eV (53%), and four up by 8 to 14%. Another learned potential led DFT to a barrier over 0.1 eV lower in 2 of 27 (by 4 to 5%), and to such a deeper minimum in 1 of 28 (by 7% of its binding). Cells about twice as large moved 10 barriers by 0.05 eV on average (1.5% of their mean, but 45% of the smallest), and their binding energies by up to 7%, though the cases that depend most on the k-mesh weren't among them. In 4 cases VASP, on the same structures, differed by up to 0.02 eV in the barrier (at most 8%) and up to 0.13 eV in the binding energy (29% of that one).", "definitions": "A minimum counts if the guest has pulled none of the sheet's atoms from its place, or else only where no other was found. A landing is the lowest such one that an atom dropped from that side relaxed into, which can lie within the sheet, or at which the proposed paths stopped at over 1.8 Å from the middle on that side, if the way from there has the same top. A barrier is the path's top over that landing, so it leaves out the energy to get away again afterwards. The binding energy is the free atom's and the empty sheet's, less that of the deepest minimum that counts, which needn't lie on the path. A height is over the sheet's middle plane, as that lies about the atom. The solid metal is hcp Y.", "empty_sheet": {"cell": "Pt16S32", "unstrained_lattice_constant_A": 3.524, "faces_are_alike": true, "widest_straight_channel_radius_to_the_nuclei_A": 1.16, "cell_moment_muB": {"r²SCAN+rVV10": 0.0, "HSE06+rVV10": 0.0, "rev-vdW-DF2": 0.0, "RPBE": 0.0}, "highest_filled_and_lowest_empty_level_from_the_upper_vacuum_eV": {"r²SCAN+rVV10": [-6.82, -4.58], "HSE06+rVV10": [-7.11, -4.36]}}, "free_atom_moment_muB": {"r²SCAN+rVV10": 1.0, "HSE06+rVV10": 1.0, "rev-vdW-DF2": 1.0, "RPBE": 1.0}, "outcome": "A trap lies on the path, out of which the atom has to climb about 2.9 eV in r²SCAN+rVV10, more than the barrier from above. In its deepest minimum the guest has taken the site of one Pt, which it has pushed 1.7 Å away. That minimum still counts, as that atom keeps at least half of its bonds.", "energies": {"barrier_from_above_eV": {"r²SCAN+rVV10": 1.54, "HSE06+rVV10": 1.84, "rev-vdW-DF2": 1.33, "RPBE": 1.05}, "binding_energy_eV": {"r²SCAN+rVV10": 6.27, "HSE06+rVV10": 6.25, "rev-vdW-DF2": 6.01, "RPBE": 5.38}, "top_over_the_free_atom_eV": {"r²SCAN+rVV10": -3.29, "HSE06+rVV10": -3.15, "rev-vdW-DF2": -3.19, "RPBE": -2.72}, "top_over_the_deepest_minimum_eV": {"r²SCAN+rVV10": 2.98, "HSE06+rVV10": 3.1, "rev-vdW-DF2": 2.82, "RPBE": 2.66}, "deepest_minimum_over_the_solid_metal_eV": {"r²SCAN+rVV10": -1.94}, "top_over_the_solid_metal_eV": {"r²SCAN+rVV10": 1.04}}, "agreement": {"barrier_from_above": "The 4 functionals span 0.79 eV (51% of r²SCAN+rVV10's value), and agree on the sign.", "binding_energy": "The 4 functionals span 0.89 eV (14% of r²SCAN+rVV10's value), and agree on the sign.", "top_over_the_free_atom": "The 4 functionals span 0.57 eV (17% of r²SCAN+rVV10's value), and agree on the sign."}, "landing_from_above": {"height_A": 1.93, "nearest_neighbours_A": {"S": [2.52, 2.52, 2.58, 3.09], "Pt": [2.83, 2.96, 3.07]}, "guest_hirshfeld_moment_muB": 0.02, "guest_bader_charge_e": 1.89, "sheet_bonds_opened": ["Pt–S from 2.39 to 3.42 Å", "Pt–S from 2.39 to 3.12 Å"], "largest_move_of_a_sheet_atom_A": 0.96, "cell_moment_muB": {"r²SCAN+rVV10": 1.0, "HSE06+rVV10": 1.0, "rev-vdW-DF2": 1.0, "RPBE": 1.0}, "highest_filled_and_lowest_empty_level_from_the_upper_vacuum_eV": {"r²SCAN+rVV10": [-4.9, -4.4], "HSE06+rVV10": [-5.27, -4.2]}}, "deepest_minimum": {"height_A": 0.82, "nearest_neighbours_A": {"S": [2.58, 2.58, 2.61, 2.91], "Pt": [2.62]}, "guest_hirshfeld_moment_muB": 0.01, "guest_bader_charge_e": 1.96, "sheet_bonds_opened": ["Pt–S from 2.39 to 4.27 Å", "Pt–S from 2.39 to 4.27 Å", "Pt–S from 2.39 to 3.84 Å"], "largest_move_of_a_sheet_atom_A": 1.71, "cell_moment_muB": {"r²SCAN+rVV10": 1.0, "HSE06+rVV10": 1.0, "rev-vdW-DF2": 1.0, "RPBE": 1.0}, "highest_filled_and_lowest_empty_level_from_the_upper_vacuum_eV": {"r²SCAN+rVV10": [-5.7, -5.1], "HSE06+rVV10": [-6.04, -4.86]}}, "top_of_the_path": {"height_A": -1.29, "nearest_neighbours_A": {"S": [2.64, 2.99, 3.08], "Pt": [2.65, 2.76, 2.77]}, "guest_hirshfeld_moment_muB": 0.02, "guest_bader_charge_e": 1.94, "sheet_bonds_opened": ["Pt–S from 2.39 to 5.17 Å", "Pt–S from 2.39 to 4.83 Å", "Pt–S from 2.39 to 3.81 Å", "Pt–S from 2.39 to 3.70 Å"], "largest_move_of_a_sheet_atom_A": 2.72, "cell_moment_muB": {"r²SCAN+rVV10": 1.0, "HSE06+rVV10": 1.0, "rev-vdW-DF2": 1.0, "RPBE": 1.0}, "highest_filled_and_lowest_empty_level_from_the_upper_vacuum_eV": {"r²SCAN+rVV10": [-6.29, -5.81], "HSE06+rVV10": [-6.69, -5.67]}, "energy_of_bending_the_sheet_alone_eV": 5.96}, "path": {"about": "From above to below, in r²SCAN+rVV10, without the finer mesh. Energies count from the landing from above, and the images' include the smearing's entropy.", "steps": [{"minimum_eV": 0.0, "height_A": 1.93, "nearest_neighbours_A": {"S": [2.52, 2.52, 2.58, 3.09], "Pt": [2.83, 2.96, 3.07]}}, {"hop": "climbed", "top_eV": 0.39, "images_height_A": [1.94, 1.79, 1.58, 1.46, 0.84, 0.82], "images_eV": [0.0, 0.39, 0.12, -0.82, -1.37, -1.38], "images_cell_moment_muB": [1.0, 1.0, 1.0, 1.0, 1.0, 1.0]}, {"minimum_eV": -1.38, "height_A": 0.82, "nearest_neighbours_A": {"S": [2.58, 2.58, 2.61, 2.91], "Pt": [2.62]}}, {"hop": "climbed", "top_eV": 1.47, "images_height_A": [0.82, 0.69, 0.56, -0.07, -0.46, -1.29, -1.96, -1.97, -1.89], "images_eV": [-1.38, -1.28, 0.23, 0.64, 1.19, 1.47, 1.2, 1.01, -0.03], "images_cell_moment_muB": [1.0, 1.0, 1.0, 1.0, 1.0, 1.0, 1.0, 1.0, 1.0]}, {"minimum_eV": -0.03, "height_A": -1.89, "nearest_neighbours_A": {"S": [2.44, 2.76, 2.77], "Pt": [2.76, 2.77]}}, {"hop": "climbed", "top_eV": 0.26, "images_height_A": [-1.89, -2.05, -2.15, -2.1, -1.94], "images_eV": [-0.03, 0.1, 0.26, 0.13, 0.0], "images_cell_moment_muB": [1.0, 1.0, 1.0, 1.0, 1.0]}, {"minimum_eV": 0.0, "height_A": -1.93, "nearest_neighbours_A": {"S": [2.52, 2.52, 2.58, 3.09], "Pt": [2.83, 2.96, 3.07]}}], "higher_paths_tops_eV": [1.6, 1.6]}, "structures": {"about": "Cartesian positions in Å, from r²SCAN+rVV10, of the guest and of 24 of the sheet's atoms about its way.", "cell": [[14.094, 0.0, 0.0], [-7.047, 12.206, 0.0], [0.0, 0.0, 16.0]], "empty": ["Pt -0.88 1.53 0.00", "S 0.88 0.51 1.25", "S -0.88 -0.51 -1.25", "Pt -2.64 4.58 0.00", "S -0.88 3.56 1.25", "S -2.64 2.54 -1.25", "Pt 0.88 -1.53 0.00", "S 2.64 -2.54 1.25", "S 0.88 -3.56 -1.25", "Pt 2.64 1.53 0.00", "S 4.40 0.51 1.25", "S 2.64 -0.51 -1.25", "Pt 0.88 4.58 0.00", "S 2.64 3.56 1.25", "S 0.88 2.54 -1.25", "Pt 4.40 -1.53 0.00", "S -4.40 -2.54 1.25", "Pt -4.40 1.53 0.00", "S -2.64 0.51 1.25", "S -4.40 -0.51 -1.25", "Pt -0.88 -4.58 0.00", "Pt -2.64 -1.53 0.00", "S -0.88 -2.54 1.25", "S -2.64 -3.56 -1.25"], "landing_from_above": ["Y -0.92 -0.32 2.16", "Pt -0.77 1.56 0.04", "S 1.17 0.65 1.14", "S -1.00 -0.56 -0.92", "Pt -2.62 4.55 0.03", "S -0.76 3.59 1.20", "S -2.61 2.42 -1.05", "Pt 0.96 -1.48 0.04", "S 2.72 -2.50 1.20", "S 0.83 -3.50 -1.12", "Pt 2.80 1.61 -0.24", "S 4.47 0.55 1.09", "S 2.78 -0.44 -1.46", "Pt 0.93 4.59 -0.12", "S 2.73 3.59 1.07", "S 1.18 2.73 -1.58", "Pt 4.43 -1.50 -0.12", "S -4.64 -2.67 1.38", "Pt -4.46 1.50 0.14", "S -3.37 0.22 1.81", "S -4.39 -0.54 -1.11", "Pt -0.89 -4.57 0.10", "Pt -2.82 -1.61 0.30", "S -1.28 -2.83 1.74", "S -2.64 -3.49 -1.13"], "deepest_minimum": ["Y -2.75 -1.46 0.90", "Pt -0.86 1.60 0.07", "S 0.91 0.53 1.27", "S -0.64 -0.25 -1.44", "Pt -2.66 4.60 0.06", "S -0.88 3.62 1.32", "S -2.64 2.56 -1.17", "Pt 0.88 -1.50 0.01", "S 2.65 -2.52 1.24", "S 0.85 -3.54 -1.24", "Pt 2.65 1.53 -0.01", "S 4.41 0.51 1.24", "S 2.63 -0.50 -1.27", "Pt 0.87 4.58 0.03", "S 2.65 3.56 1.25", "S 0.87 2.55 -1.23", "Pt 4.40 -1.52 -0.01", "S -4.82 -2.82 1.64", "Pt -4.38 1.54 0.09", "S -2.61 1.01 1.64", "S -4.44 -0.49 -1.26", "Pt -0.90 -4.59 0.01", "Pt -2.41 -1.66 -1.69", "S -0.55 -2.73 1.50", "S -2.75 -3.89 -1.44"], "top_of_the_path": ["Y -1.12 -0.59 -1.19", "Pt -0.88 1.66 0.39", "S 0.89 0.50 1.50", "S -2.07 -1.60 -3.44", "Pt -2.58 4.64 0.16", "S -0.82 3.85 1.53", "S -2.54 2.58 -1.06", "Pt 1.00 -1.57 0.30", "S 2.91 -2.61 1.52", "S 0.98 -3.50 -1.11", "Pt 2.66 1.54 0.24", "S 4.47 0.53 1.42", "S 2.66 -0.49 -1.00", "Pt 0.93 4.63 0.15", "S 2.68 3.62 1.42", "S 0.88 2.53 -0.98", "Pt 4.48 -1.50 0.14", "S -4.15 -2.40 0.64", "Pt -4.37 1.56 0.06", "S -2.63 0.49 1.27", "S -4.77 -0.12 -1.57", "Pt -0.85 -4.55 0.01", "Pt -3.38 -1.92 -1.58", "S -0.93 -2.46 1.14", "S -2.54 -4.08 -1.60"]}, "run_times": ["relaxation with r²SCAN+rVV10 in our DFT code (3 atoms): 8 s on 8 vCPUs (AMD EPYC).", "starting structures, relaxed by the learned potential PET-MAD-S 1.6 (48 atoms): 29 s on 4 vCPUs (AMD EPYC).", "r²SCAN+rVV10 relaxations in our DFT code, with searches for lower electronic states, 12 runs (48 to 49 atoms): 41 to 267 s each on 16 vCPUs (AMD EPYC).", "a search for resting places and paths, by the learned potential PET-MAD-S 1.6 (49 atoms): 705 s on 8 vCPUs (AMD EPYC).", "r²SCAN+rVV10 climbing elastic band in our DFT code, with a search for lower electronic states at its top, 5 runs (49 atoms): 387 to 770 s each on 16 vCPUs (AMD EPYC).", "single points in our DFT code, with searches for lower electronic states, by r²SCAN+rVV10, rev-vdW-DF2, RPBE, 5 runs (1 to 49 atoms): 62 to 324 s each on 16 vCPUs (AMD EPYC).", "HSE06+rVV10 single point in our DFT code, started from r²SCAN+rVV10's, with searches for lower electronic states, 3 runs (48 to 49 atoms): 22 to 34 s each on one H100.", "HSE06+rVV10 single point in our DFT code, started from r²SCAN+rVV10's, with searches for lower electronic states, 2 runs (1 to 49 atoms): 20 to 45 s each on one H200.", "single points in our DFT code, with searches for lower electronic states, by r²SCAN+rVV10 (48 atoms): 213 s on 16 vCPUs (AMD EPYC).", "r²SCAN+rVV10 relaxation of the solid metal in our DFT code (2 atoms): 32 s on 8 vCPUs (AMD EPYC)."]}